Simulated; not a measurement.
{"formula": "TaMnZn", "space_group": "R-3m", "property": "magnetic ground state among collinear orders", "method": {"name": "r²SCAN", "program": "dft", "known_error": "On metals of V to Ni other than oxides and halides in our tests, it told rightly whether a magnet has a net moment or is an antiferromagnet in 82 of 96, made strong magnets' net moments 14% too large on average, and gave moments to 13 of 22 that have no magnetic order. Its competing phases and elements may have used any of our builds. Put on one zero, their energies agreed within 0.13 meV per atom in nine of ten, but about one magnetic run in fifty ended in another state."}, "notes": ["The moments are spins alone, and a site's is that within a sphere whose radius is about 0.4 of its atom's shortest bond.", "A label such as Ta1 counts that element's sites, in the structure's order.", "The values with spin–orbit coupling rest on a further run, with no atom moved and the spins started along c. All the others leave it out.", "Plain r²SCAN's moments in the antiferromagnetic metals that we tested were about right where the measured ones are large, but 1 to 2 μB too high where those are about 2 μB or less. Plain r²SCAN also gives moments, small or large, to many metals that have no magnetic order."], "caution": "Some of these results are doubtful; see the notes after them.", "values": {"magnetic_order": "antiferromagnetic", "kind_of_order_is_decided_in_this_method": true, "net_moment_μB_per_formula_unit": 0.0, "site_moments_μB": {"Ta1": [0.11, -0.11], "Ta2": [0.26, -0.26], "Ta3": [0.1, -0.1], "Mn": [2.88, -2.88, 2.77, -2.77]}, "with_spin_orbit": {"sizes_of_spin_moments_μB": {"Ta": {"from": 0.1, "to": 0.25}, "Mn": {"from": 2.77, "to": 2.88}}}, "without_it_on_the_same_k_points": {"sizes_of_spin_moments_μB": {"Ta": {"from": 0.1, "to": 0.25}, "Mn": {"from": 2.78, "to": 2.89}}}, "list_of_orders": [{"order": "the ground state's order (spins opposed in none of the Mn–Mn pairs at 2.41 Å, 2/3 at 2.54 Å, 1/3 at 4.27 Å, 2/3 at 4.29 Å and 1/3 at 4.90 Å)", "energy_meV_per_magnetic_atom": -141}, {"order": "spins opposed in none of the Mn–Mn pairs at 2.41 Å, 2/3 at 2.54 Å, 2/3 at 4.27 Å, 2/3 at 4.29 Å and 2/3 at 4.90 Å", "energy_meV_per_magnetic_atom": -133}, {"order": "spins opposed in 2/3 of the Mn–Mn pairs at 2.41 Å, 2/3 at 2.54 Å, 1/3 at 4.27 Å, 2/3 at 4.29 Å and all at 4.90 Å", "energy_meV_per_magnetic_atom": -122}, {"order": "spins opposed in 2/3 of the Mn–Mn pairs at 2.41 Å, 2/3 at 2.54 Å, 1/3 at 4.27 Å, 2/3 at 4.29 Å and 2/3 at 4.90 Å", "energy_meV_per_magnetic_atom": -106}, {"order": "parallel spins", "energy_meV_per_magnetic_atom": 0}]}, "structure": {"cell": {"a": 4.979, "c": 36.421}, "sites": [["Ta", "6c", 0, 0, 0.238], ["Ta", "6c", 0, 0, 0.3212], ["Ta", "6c", 0, 0, 0.4547], ["Mn", "18h", 0.1644, 0.8356, 0.6113], ["Zn", "3a", 0, 0, 0], ["Zn", "6c", 0, 0, 0.1112], ["Zn", "9d", 0.5, 0, 0.5]], "relaxed_in": "r²SCAN", "starting_structure": "a calculated one from the Alexandria database"}, "ground_state": {"method": "r²SCAN", "program": "dft", "energy_above_hull_meV_per_atom": 33}, "notes_on_the_results": {"notes": ["By their coarse meshes of k-points, the list's energies can be several meV off.", "Spins are parallel out to 2.46 Å, and opposed in 2/3 of the Mn–Mn pairs at 2.52 Å. The spins form (101) layers 2.2 Å apart, two up and two down.", "This is the lowest state found from 22 collinear starts. The list's distances and energies, per Mn, are from rougher runs with fewer k-points, on the structure relaxed from parallel spins. With the two compared states relaxed and with the full k-points, this state lies 160 meV per Mn below parallel spins. The list leaves out further states, from −91 up.", "By our own fit to the orders' energies, the couplings compete. So a non-collinear order, which this search leaves out, may be lower.", "In its magnetic order, a distortion strains the crystal by up to 0.5% and shifts atoms by up to 0.03 Å, which is averaged out in the structure that is given."]}}